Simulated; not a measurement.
{"formula": "Ca2Ce3PuN6", "space_group": "C2/m", "property": "Bader charges", "method": {"name": "r²SCAN, with Bader's analysis of the density", "program": "our DFT code", "known_error": "In our tests on over 100 crystals, our DFT code's and VASP's mean charges of an element differed by 0.01 e in the median, and by about 0.3 e at most, in perchlorates, where our DFT code's match a calculation with all the electrons."}, "notes": ["A Bader charge is not an oxidation state: in a salt it's usually smaller, and in an alloy it also counts how the atoms share the space.", "Our own script averages the atoms' charges, and gives any maximum of the density on a bond between two like atoms of a non-metal or metalloid to those atoms.", "Electrons between the atoms, as in an electride, count as an atom's unless the density has a maximum there.", "The values leave out spin–orbit coupling.", "The remaining notes are on the crystal's structure and ground state.", "r²SCAN leaves the 4f electron of trivalent Ce at the Fermi level, which can make an insulator a metal. A partly filled 4f shell has several states in r²SCAN, and a calculation can end in one that is up to 0.1 eV per atom above the lowest.", "A partly filled 5f shell has several states in r²SCAN, and a calculation can end in one that is up to 0.1 eV per atom above the lowest, with another gap and another ranking of the magnetic orders. In our tests, r²SCAN's volumes for metals with moments on plutonium ran from 6% too small to 10% too large.", "The ground state's moments on plutonium are the spins alone, without the orbital moments that spin–orbit coupling brings. The real moments on plutonium, and their order, may be quite different, and in many such metals they vanish.", "DFT can miss strong correlation in the 5f bands of plutonium, so the real states at the Fermi level may be quite different.", "r²SCAN can give a metal moments that are too large, or that the real one lacks, and can choose the wrong order."], "values": {"mean_charges_e": {"Ca": 1.45, "Ce": 1.89, "Pu": 1.88, "N": -1.74}, "mean_basin_volumes_Å3": {"Ca": 12.6, "Ce": 17.3, "Pu": 18.2, "N": 15.8}}, "structure": {"cell": {"a": 6.166, "b": 10.673, "c": 6.133, "beta": 109.52}, "sites": [["Ca", "4g", 0, 0.1663, 0], ["Ce", "2c", 0, 0, 0.5], ["Ce", "4h", 0, 0.3325, 0.5], ["Pu", "2b", 0, 0.5, 0], ["N", "4i", 0.272, 0, 0.263], ["N", "8j", 0.245, 0.3426, 0.2625]], "relaxed_in": "r²SCAN", "starting_structure": "a calculated one from the Alexandria database"}, "ground_state": {"method": "r²SCAN", "program": "our DFT code", "energy_above_hull_meV_per_atom": 14, "magnetic_order": "ferromagnetic"}, "run_times": {"this_property": ["Our DFT code, r²SCAN single point with Bader charges (12 atoms, 8×8×8 k-mesh, spin-polarised): 2.1 min on 16 vCPUs (Intel Xeon)."]}}